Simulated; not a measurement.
{"formula": "SnTaO3", "space_group": "C2", "property": "Seebeck coefficient against doping and temperature", "of": {"carriers": "holes"}, "method": {"name": "Boltzmann equation at a constant relaxation time, on HSE06's bands with spin–orbit coupling, as our own script fitted them to its levels and r²SCAN's", "program": "The DFT code and BoltzTraP2 26.3.1", "known_error": "In our tests on five undoped semimetals at 300 K, it had the wrong sign in two, and missed the measured coefficients by 8 to 79 μV/K, while it gave another, Fe₂VAl, a false gap of about 1 eV. In later tests with the DFT code on ScAs and WSi₂, whose bands overlap by over 1 eV, it had the right signs, and missed their small coefficients by up to 7 μV/K. In our tests on 16 doped crystals with gaps under 1 eV in r²SCAN, it missed 66 measured coefficients by 20 μV/K in the median, and nine in ten by under 70."}, "notes": ["BoltzTraP2 interpolated the bands from 462 k-points that symmetry leaves distinct, and misses further points near the edges by about 8 meV.", "The undoped values hang on the gap, and the coefficient above all on the assumption that electrons and holes have the same relaxation time.", "Each mass is that of one parabolic band with as many holes and the same conductivity or Seebeck coefficient. Those are of the holes alone, and count the undoped crystal's own among them.", "While one sign of carrier conducts, the coefficient depends on how the relaxation time changes with energy, and not on its length. The second set of values has scattering in proportion to the density of states, which in doped crystals missed measurements by more, nearly always falling short, and sometimes had the wrong sign.", "Doping only moves the Fermi level in the static crystal's bands, which is crude at 10²¹ per cm³. Phonon drag and polarons are left out, and whether the crystal can be so doped or so heated isn't calculated."], "caution": "Some of these results are doubtful; see the notes after them.", "structure": {"cell": {"a": 5.303, "b": 9.185, "c": 7.049, "beta": 103.35}, "sites": [["Sn", "2a", 0, 0, 0], ["Sn", "2a", 0, 0.3326, 0], ["Ta", "2b", 0, 0.1632, 0.5], ["Ta", "2b", 0, 0.5016, 0.5], ["O", "4c", 0.0486, 0.3298, 0.3336], ["O", "4c", 0.1436, 0.0267, 0.3299], ["O", "4c", 0.1517, 0.6284, 0.3395]], "relaxed_in": "r²SCAN", "starting_structure": "a calculated one from the Alexandria database"}, "values": {"net_doping_per_cm3": [1e+18, 1e+19, 1e+20, 1e+21], "seebeck_coefficient_microvolt_per_K": {"300 K": [29, 145, 51, 21], "600 K": [-62, 21, 102, 48], "900 K": [-79, -56, 97, 74]}, "seebeck_coefficient_with_scattering_by_density_of_states_microvolt_per_K": {"300 K": [8, 61, -11, 5], "600 K": [-87, -50, -4, 1], "900 K": [-108, -104, -47, -7]}, "seebeck_coefficient_by_axis_microvolt_per_K": {"best conducting": {"300 K": [45, 157, 51, 15], "600 K": [-37, 47, 97, 38], "900 K": [-63, -37, 96, 63]}, "second": {"300 K": [4, 123, 51, 28], "600 K": [-100, -23, 112, 60], "900 K": [-104, -84, 97, 87]}, "third": {"300 K": [123, 137, 21, 22], "600 K": [53, 105, 104, 57], "900 K": [44, 70, 152, 86]}}, "conductivity_over_relaxation_time_1e18_per_ohm_m_s": {"300 K": [0.69, 1.9, 9.3, 26], "600 K": [2.8, 2.7, 7.4, 25], "900 K": [5.7, 5.4, 6.7, 25]}, "conductivity_over_relaxation_time_by_axis_1e18_per_ohm_m_s": {"best conducting": {"300 K": [1.2, 3.6, 20, 39], "600 K": [5.0, 5.1, 15, 39], "900 K": [9.9, 9.4, 13, 39]}, "second": {"300 K": [0.82, 2.0, 7.8, 37], "600 K": [3.4, 3.1, 7.0, 35], "900 K": [7.2, 6.6, 7.2, 34]}, "third": {"300 K": [0.02, 0.066, 0.21, 1.2], "600 K": [0.055, 0.064, 0.19, 1.1], "900 K": [0.091, 0.094, 0.18, 0.99]}}, "undoped_seebeck_coefficient_microvolt_per_K": {"300 K": -47, "600 K": -71, "900 K": -82}, "undoped_seebeck_coefficient_with_scattering_by_density_of_states_microvolt_per_K": {"300 K": -36, "600 K": -91, "900 K": -108}, "undoped_seebeck_coefficient_by_axis_microvolt_per_K": {"best conducting": {"300 K": -33, "600 K": -47, "900 K": -65}, "second": {"300 K": -71, "600 K": -108, "900 K": -105}, "third": {"300 K": 71, "600 K": 45, "900 K": 41}}, "undoped_conductivity_over_relaxation_time_1e18_per_ohm_m_s": {"300 K": 0.69, "600 K": 2.9, "900 K": 5.8}, "undoped_conductivity_over_relaxation_time_by_axis_1e18_per_ohm_m_s": {"best conducting": {"300 K": 1.2, "600 K": 5.0, "900 K": 9.9}, "second": {"300 K": 0.83, "600 K": 3.5, "900 K": 7.3}, "third": {"300 K": 0.018, "600 K": 0.054, "900 K": 0.091}}, "undoped_carriers_of_each_sign_per_cm3": {"300 K": 1.3e+18, "600 K": 8.1e+18, "900 K": 2.1e+19}, "fermi_level_below_the_valence_band_top_eV": {"300 K": [-0.01, 0.04, 0.16, 0.4], "600 K": [-0.03, 0.0, 0.13, 0.39], "900 K": [-0.06, -0.04, 0.08, 0.37]}, "conductivity_mass_in_electron_masses": {"300 K": [0.13, 0.15, 0.3, 1.1], "600 K": [0.24, 0.25, 0.39, 1.1], "900 K": [0.4, 0.4, 0.5, 1.2]}, "seebeck_mass_in_electron_masses": {"300 K": [0.28, 0.31, 0.37, 0.69], "600 K": [0.37, 0.38, 0.44, 0.82], "900 K": [0.47, 0.47, 0.51, 0.87]}, "highest_power_factor_over_relaxation_time_1e10_W_per_m_K2_s": {"300 K": 4.4, "600 K": 7.7, "900 K": 14}, "doping_at_that_power_factor_per_cm3": {"300 K": 2e+19, "600 K": 9e+19, "900 K": 1e+21}, "seebeck_coefficient_at_that_power_factor_microvolt_per_K": {"300 K": 116, "600 K": 106, "900 K": 74}, "with_a_coefficient_of_at_least_100_microvolt_per_K": {"highest_power_factor_over_relaxation_time_1e10_W_per_m_K2_s": {"900 K": 12}, "doping_at_that_power_factor_per_cm3": {"900 K": 3e+20}, "seebeck_coefficient_at_that_power_factor_microvolt_per_K": {"900 K": 101}}, "gap_of_these_bands_eV": 0.05}, "ground_state": {"method": "r²SCAN", "program": "dft", "energy_above_hull_meV_per_atom": 108, "magnetic_order": "none"}, "notes_on_the_results": {"notes": ["The bands are r²SCAN's, corrected by a fit to HSE06's own levels at 55 k-points. Near the edges the fit misses a point that is left out of it by about 8 meV, on average.", "The bands have a gap of 0.05 eV, against a gap of 0.04 eV in r²SCAN with spin–orbit coupling. A narrow gap or an overlap can change much with the method, and these results with it. HSE06 was made self-consistent on a thin k-mesh, which can widen a narrow gap by about 0.05 eV.", "Within 0.3 eV of their top, the valence bands have maxima at a point near k = (0.05, 0, 0.45) (2 valleys, in one spin–orbit branch). Here k is in the reciprocal axes of the conventional cell. Valleys with a barrier of under 15 meV between them count as one. Where the coupling parts the spins, a valley that is named for a point may lie beside it.", "If the real crystal has a gap, even HSE06 may leave it too narrow or closed, since the structure was relaxed without one, which can move the bonds that set it.", "The undoped crystal's own electrons and holes change the coefficient by 10 μV/K or more up to 10¹⁹ per cm³ at 300 K, up to 10¹⁹ at 600 K and up to 10²⁰ at 900 K, and the second set's often at heavier doping and lower temperature too. Those values, of which some even have their sign reversed, hang on the gap, and on giving electrons and holes the same relaxation time.", "The values without an axis are for grains of all orientations side by side. In so low a symmetry the axes are the conductivity's principal ones, which are found anew at each doping and temperature. It can conduct under 5% as well along the third as it does at best, so the coefficient there is of little use, and a few carriers of the other sign can set it.", "The highest power factor is sought among the dopings of 10¹⁷ to 10²¹ per cm³ that give the coefficient the carriers' own sign, and leave the Fermi level within 0.5 eV of the gap. At 900 K it is still rising at one of those limits. At 900 K its coefficient is under 100 μV/K in size, so the carriers' own conduction of heat would leave a poor thermoelectric.", "The remaining notes are on the crystal's structure and ground state.", "The ground state's bands, in r²SCAN, touch or overlap only slightly, and that functional can close a real gap."]}, "run_times": {"this_property": ["r²SCAN+SOC single point with band energies, 7 runs (10 atoms, 324 k-points): from 25 s (bands at 8 k-points) to 60 s (bands at 165 k-points) on 16 vCPUs (AMD EPYC), summing to 4.5 min.", "Gaussian-process model of a hybrid's correction to the bands, 3 runs: 2 s each on 4 vCPUs (AMD EPYC), summing to 6 s.", "HSE06+SOC single point with band energies, 2 runs (10 atoms, 24 k-points, light settings): 1.8 min (bands at 19 k-points) and 2.4 min (bands at 24 k-points) on 16 vCPUs (AMD EPYC).", "BoltzTraP2, band interpolation and Boltzmann transport (10 atoms, 6 bands, 462 irreducible k-points): 33 s on 4 vCPUs (AMD EPYC).", "BoltzTraP2, band interpolation and search for valleys (10 atoms, 6 bands, 462 irreducible k-points): 30 s on 4 vCPUs (AMD EPYC).", "Together these used 2.4 vCPU-hours."]}}